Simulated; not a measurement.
{"formula": "KLiAg2Cl4", "space_group": "I222", "property": "relaxed structure and formation energy", "method": {"name": "r²SCAN+rVV10", "program": "dft"}, "notes": ["A learned potential took the relaxation's first steps, and DFT finished it. No distortion of lower symmetry was looked for, except any that an order of spins or orbitals brings, so the crystal may be unstable against one.", "The hull is built from a list of measured and predicted phases of these elements, in the same method. Most of those were relaxed by a learned potential and then loosely by DFT, which in a few left the potential's cell as it was.", "In our tests the cohesive energies of 22 transition metals missed by 0.4 eV per atom on average, and a compound carries its elements' errors in proportion.", "The formation energy is relative to bcc K, bcc Li, fcc Ag and Cl₂ molecules.", "Our list of phases has no other structure of this formula, so none was compared.", "r²SCAN+rVV10 puts Cu's and Ag's filled d levels too high, so such a compound's gap is typically 1 to 2 eV too narrow, and can close."], "structure": {"cell": {"a": 6.857, "b": 7.061, "c": 7.634}, "sites": [["K", "2a", 0, 0, 0], ["Li", "2c", 0, 0, 0.5], ["Ag", "4j", 0, 0.5, 0.1913], ["Cl", "8k", 0.2042, 0.2024, 0.341]], "relaxed_in": "r²SCAN+rVV10", "before_relaxation": {"source": "a calculated one from the Alexandria database", "space_group": "I222", "cell": {"a": 6.864, "b": 7.311, "c": 8.205}, "sites": [["K", "2a", 0, 0, 0], ["Li", "2c", 0, 0, 0.5], ["Ag", "4j", 0, 0.5, 0.182], ["Cl", "8k", 0.2065, 0.1919, 0.3394]]}}, "values": {"formation_energy_eV_per_atom": -1.416, "energy_above_hull_meV_per_atom": 24, "cohesive_energy_eV_per_atom": 3.18, "band_gap_eV": 1.83, "gap_is_direct": false, "least_direct_gap_eV": 2.88, "density_g_per_cm3": 3.63, "volume_Å3_per_atom": 23.1, "magnetic_order": "none", "dimensions_of_bonding": 3, "is_polar": false, "nearest_neighbours_Å": {"Li–Cl": 2.34, "Ag–Cl": 2.49, "K–Cl": 3.16}, "neighbours": {"K": "8 Cl (4 at 3.16 and 4 at 3.28 Å) [KCl₈ triangular dodecahedron]", "Li": "4 Cl at 2.34 Å [LiCl₄ tetrahedron, angles 105 to 117°]", "Ag": "4 Cl (2 at 2.49 and 2 at 2.77 Å) and 1 Ag at 2.92 Å [AgCl₄, with angles of 91, 94, 131 and 169°]", "Cl": "1 Li at 2.34 Å, 2 Ag at 2.49 and 2.77 Å and 2 K at 3.16 and 3.28 Å"}, "shortest_distances_of_other_pairs_Å": {"Li–Ag": 3.73, "K–Li": 3.82, "K–Ag": 3.82}, "lowest_mixture_of_other_formulas": [{"formula": "AgCl", "space_group": "Fm-3m", "share_of_atoms": 0.5, "formation_energy_eV_per_atom": -0.673, "structure_is_from": "the Materials Project"}, {"formula": "KCl", "space_group": "Fm-3m", "share_of_atoms": 0.25, "formation_energy_eV_per_atom": -2.288, "structure_is_from": "the Materials Project"}, {"formula": "LiCl", "space_group": "Fm-3m", "share_of_atoms": 0.25, "formation_energy_eV_per_atom": -2.126, "structure_is_from": "the Materials Project"}], "energy_above_that_mixture_meV_per_atom": 24}, "notes_on_the_results": {"notes": ["Through its 4 Cl, Li shares corners with 8 Ag. Through its 4 Cl, Ag shares corners with 4 Li and 4 Ag (Ag–Cl–Ag 144°). That count leaves out K.", "No moments survive from a start with parallel spins.", "The band gap is indirect, from the zone-boundary point k = (0, 0, 1) to Γ. The least direct gap lies at a point near k = (0, 0, 0.33). Here k is in the reciprocal axes of the conventional cell."], "on_the_method": {"known_error": "On compounds with a large volume per atom in our tests, it missed measured formation enthalpies by 0.06 eV per atom and volumes by 1.7% on average. Its competing phases and elements may have used any of our builds. Put on one zero, their energies agreed within 0.13 meV per atom in nine of ten, but about one magnetic run in fifty ended in another state."}}, "run_times": {"relaxation_and_ground_state": ["The learned potential PET-MAD, first guess at the structure, which DFT may not use (8 atoms): 10 s on 4 vCPUs (Intel Xeon).", "r²SCAN+rVV10 single point, 2 runs (8 atoms): 11 s (4×4×4 k-mesh, spin-polarised) and 15 s (6×6×6 k-mesh) on 4 vCPUs (Intel Xeon).", "r²SCAN+rVV10 relaxation (8 atoms, 4×4×4 k-mesh, 7 steps): 19 s on 4 vCPUs (AMD EPYC).", "r²SCAN+rVV10 single point with band energies, 2 runs (8 atoms, 4×4×4 k-mesh): 9 s (bands at 16 k-points) and 16 s (bands at 70 k-points) on 4 vCPUs.", "Together these used 5.3 vCPU-minutes."]}}